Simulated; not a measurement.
{"material": "Fdd2 PdF₄(100) on P3₂21 SiO₂(10-10)", "family": "junctions of semiconductors and insulators", "design": {"substrate": "SiO2", "film": "PdF4", "fit": 1}, "method": "One abrupt interface between two stoichiometric slabs in vacuum, at 0 K, with the film strained to the substrate. Indices are on the axes of each space group's standard setting. Each crystal was relaxed beforehand in r²SCAN+rVV10 in VASP. The learned potential PET-MAD ranked its faces and endings, and with D3 chose the arrangement, and but for magnetic metals and some other magnets set the film's thinning and inner displacements and each slab's far face, which DFT holds as they are. r²SCAN+rVV10 in our DFT code (PAW, 480 eV, dipole correction) relaxed up to 6 Å on each side of the interface, and the same atoms of each slab alone, for up to three pairs of endings. The values are those of the pair whose joined cell has the lowest energy in that DFT, once their unlike far faces are allowed for. The joined cells have the same atoms, and what one far face costs more than another is taken from single points of the same method, on slabs as wide as one repeat of the ending, which have those far faces, as the potential relaxed them, under the same top. Band edges are those of the unstrained bulk crystals in HSE06, plus any spin–orbit shift, lined up by the atoms' potentials in each slab's middle, and followed to the interface along any field there. The spin–orbit shifts of PdF₄ are from r²SCAN in VASP.", "check_against_measurements": {"summary": "The valence offsets were compared with published measurements on 103 pairs, whatever face was measured, and the conduction offsets on 40, many of them derived from measured gaps. They were 0.91 and 0.93 eV off (root mean square). Half of the valence offsets were within 0.38 eV, but 19 missed by over 1 eV, and the worst by 3.9 eV. Sorted afterwards, those with a face that is said to be made neutral by a partly filled plane, or with a warning of a field, did no better than predicting no change, and those with a gap of over 6 eV were about 1.2 eV off. The work and the dipole are unchecked. About a fifth of the library was added after this comparison: most of its magnets, ordered alloys and semimetals, every crystal of over 24 atoms, and those with Pr, Nd or a noble gas.", "properties": {"valence offset": {"bar": "missed, with a mean error in a change of 0.92 eV, against a bar of 0.35 and 1.76 for predicting no change", "least_change_taken_as_resolved": "0.95 eV"}, "conduction offset": {"bar": "missed, with a mean error in a change of 0.70 eV, against a bar of 0.35 and 1.42 for predicting no change", "least_change_taken_as_resolved": "0.95 eV"}}}, "warnings": ["Nothing tests how far the two crystals would react in time, or whether this interface could be grown. Other faces, endings or oxygen contents can give very different values."], "caution": "Some of these results are doubtful; see the notes after them.", "substrate": {"formula": "SiO2", "space_group": "P3_221", "lattice_lengths_A": [4.874, 4.874, 5.383], "face": "(10-10)", "cells_in_the_ending": 1, "outer_planes_before_relaxing": "O, Si at 0.6 Å, O at 1.1 Å, O at 1.7 Å", "on_the_relaxed_bare_face": "each element's outermost atom lies at a depth of 0.0 Å for O and 1.1 Å for Si", "hse06_gap_eV": 7.86, "r2scan_rvv10_gap_without_spin_orbit_coupling_eV": 6.59, "spin_orbit_coupling_included": false, "bare_ionisation_energy_eV": null, "bare_electron_affinity_eV": null}, "film": {"formula": "PdF4", "space_group": "Fdd2", "lattice_lengths_A": [9.1, 9.437, 5.586], "face": "(100)", "cells_in_the_ending": 1, "outer_planes_before_relaxing": "F₂, Pd at 1.2 Å, F₄ at 2.4 Å (the cut goes through a plane of F₄, and leaves it partly filled, with F₂)", "on_the_relaxed_bare_face": "each element's outermost atom lies at a depth of 0.0 Å for F and 1.4 Å for Pd", "note": "The lattice lengths are the unstrained crystal's, and the bare levels the strained film's.", "hse06_gap_eV": 2.95, "r2scan_rvv10_gap_without_spin_orbit_coupling_eV": 1.27, "spin_orbit_coupling_included": true, "bare_ionisation_energy_eV": 12.27, "bare_electron_affinity_eV": 9.32}, "fit": "2 cells of PdF₄(100) on 2 of SiO₂(10-10), in 52.5 Å² and 190 atoms; the film is strained by +1.7% and −2.1% in the plane and +0.8% along its normal", "values": {"valence_offset_eV": 0.47, "conduction_offset_eV": -4.45, "work_of_separation_J_per_m2": null, "shortest_distance_across_A": 1.6, "interface_dipole_eV": null, "alignment": "straddling (type I), with the lower conduction edge in PdF₄ and the higher valence edge in PdF₄"}, "standard_errors": {"valence_offset_eV": 0.06, "conduction_offset_eV": 0.06, "interface_dipole_eV": null}, "definitions": {"valence_offset_eV": "The film's valence edge less the substrate's.", "conduction_offset_eV": "The film's conduction edge less the substrate's.", "work_of_separation_J_per_m2": "The energy to part the interface into two relaxed slabs, with the film still strained.", "shortest_distance_across_A": "The shortest distance between an atom of the substrate and one of the film.", "interface_dipole_eV": "How far joining raises the film's levels against the substrate's, from where a common vacuum level puts them.", "standard_errors": "Rough allowances for tied endings, a field in a slab, charge in r²SCAN's bands or a semimetal's gap on the k-mesh. They aren't statistical, and leave out the method's own error."}, "search": ["SiO₂ ends, before relaxing and in one cell of its face, in O, Si at 0.6 Å, O at 1.1 Å, O at 1.7 Å", "PdF₄ ends, before relaxing and in one cell of its face, in F₂, Pd at 1.2 Å, F₄ at 2.4 Å (the cut goes through a plane of F₄, and leaves it partly filled, with F₂)"], "other_endings": null, "bonding": "shortest distance across 1.60 Å (F–Si, the film's atom first); contacts within 1.17 times their covalent radii and 0.7 Å of both atoms' shortest: F–Si 3.8 per nm² at 1.60–1.69 Å, Pd–O 3.8 per nm² at 1.92–2.00 Å", "structure": {"cell_A": [[0.0, 5.383, 0.0], [-9.748, 0.0, 0.0], [0.0, 0.0, 57.6]], "symbols": "O O Si Si O O O Si O O O Si Si O O O Si O O O Si Si O O O Si O O O Si Si O O O Si O O O Si Si O O O Si O O O Si Si O O O Si O O O Si Si O O O Si O O O Si Si O O O Si O O O Si Si O O O Si O O O Si Si O O O Si O F F Pd F F F F Pd F F F F Pd F F F F Pd F F F F Pd F F F F Pd F F F F Pd F F F F Pd F F F F Pd F F F F Pd F F F F Pd F F F F Pd F F F F Pd F F F F Pd F F F F Pd F F F F Pd F F F F Pd F F F F Pd F F F F Pd F F F F Pd F F", "substrate_atoms": 90, "positions_from_the_learned_potential_A": [[-3.89, 3.95, 6.65], [-2.12, 0.76, 6.89], [-1.04, 1.58, 7.66], [-3.41, 5.16, 7.44], [-9.34, 1.03, 7.75], [-1.32, 2.8, 8.6], [-2.9, 4.86, 9.0], [-2.24, 3.59, 9.7], [-3.25, 2.47, 10.27], [-1.3, 4.16, 10.89], [-0.34, 1.18, 11.41], [-3.75, 1.8, 11.65], [-1.31, 0.0, 11.95], [-2.78, 0.6, 12.18], [-3.77, 2.98, 12.75], [-0.76, 4.78, 13.35], [-4.7, 3.59, 13.91], [-0.76, 2.4, 14.48], [-3.77, 4.19, 15.08], [-2.78, 1.19, 15.65], [-1.31, 1.79, 15.88], [-3.74, 0.0, 16.18], [-0.35, 0.6, 16.4], [-1.33, 2.98, 16.97], [-3.2, 4.78, 17.57], [-2.26, 3.59, 18.14], [-3.2, 2.4, 18.7], [-1.33, 4.19, 19.3], [-0.35, 1.19, 19.87], [-3.74, 1.79, 20.1], [-1.31, 0.0, 20.4], [-2.78, 0.6, 20.62], [-3.77, 2.98, 21.19], [-0.77, 4.77, 21.78], [-4.66, 3.62, 22.38], [-0.7, 2.42, 22.97], [-3.69, 4.32, 23.46], [-2.65, 1.23, 24.32], [-1.17, 1.87, 24.42], [-3.61, 5.37, 24.7], [-0.23, 0.64, 24.88], [-1.08, 3.14, 25.41], [-3.16, 4.54, 26.01], [-1.97, 3.67, 26.67], [-2.36, 2.37, 27.54], [-8.76, 3.95, 6.65], [-7.0, 0.76, 6.89], [-5.91, 1.58, 7.66], [-8.28, 5.16, 7.44], [-4.47, 1.03, 7.75], [-6.19, 2.8, 8.6], [-7.78, 4.86, 9.0], [-7.11, 3.59, 9.7], [-8.12, 2.47, 10.27], [-6.18, 4.16, 10.89], [-5.22, 1.18, 11.41], [-8.62, 1.8, 11.65], [-6.18, 0.0, 11.95], [-7.66, 0.6, 12.18], [-8.64, 2.98, 12.75], [-5.64, 4.78, 13.35], [-9.57, 3.59, 13.91], [-5.64, 2.4, 14.48], [-8.64, 4.19, 15.08], [-7.66, 1.19, 15.65], [-6.18, 1.79, 15.88], [-8.62, 0.0, 16.18], [-5.22, 0.6, 16.4], [-6.2, 2.98, 16.97], [-8.07, 4.78, 17.57], [-7.14, 3.59, 18.14], [-8.07, 2.4, 18.7], [-6.2, 4.19, 19.3], [-5.22, 1.19, 19.87], [-8.62, 1.79, 20.1], [-6.18, 0.0, 20.4], [-7.66, 0.6, 20.62], [-8.64, 2.98, 21.19], [-5.64, 4.76, 21.78], [-9.55, 3.62, 22.36], [-5.54, 2.42, 23.02], [-8.56, 4.3, 23.43], [-7.5, 1.17, 24.33], [-6.03, 1.83, 24.44], [-8.54, 5.35, 24.66], [-5.06, 0.65, 24.96], [-6.04, 3.1, 25.46], [-8.17, 4.5, 25.98], [-6.91, 3.77, 26.63], [-6.99, 2.86, 27.94], [-0.78, 4.44, 50.95], [-8.25, 3.15, 50.69], [-9.34, 4.17, 49.59], [-0.93, 5.11, 48.38], [-8.47, 0.4, 49.82], [-0.75, 2.48, 49.12], [-8.07, 3.78, 48.09], [-1.28, 1.47, 47.53], [-6.79, 3.0, 46.07], [-9.33, 1.62, 46.8], [-9.27, 4.28, 46.06], [-6.74, 0.34, 46.46], [-1.07, 4.28, 45.06], [-7.67, 1.59, 44.01], [-0.44, 0.21, 43.94], [-7.75, 4.25, 43.92], [-0.36, 2.94, 43.84], [-8.38, 2.94, 42.79], [-9.23, 1.5, 41.69], [-6.89, 2.79, 41.71], [-6.89, 0.1, 41.56], [-9.23, 4.18, 41.58], [-8.38, 0.24, 40.47], [-0.36, 0.24, 39.42], [-7.75, 1.56, 39.35], [-0.44, 2.9, 39.34], [-7.67, 4.28, 39.25], [-1.07, 1.59, 38.21], [-6.79, 2.84, 37.1], [-9.32, 1.44, 37.12], [-9.33, 4.14, 36.97], [-6.8, 0.15, 36.99], [-1.07, 4.28, 35.89], [-7.67, 1.59, 34.84], [-0.44, 0.21, 34.77], [-7.75, 4.25, 34.75], [-0.36, 2.94, 34.67], [-8.4, 2.94, 33.63], [-9.27, 1.52, 32.51], [-6.89, 2.91, 32.57], [-6.9, 0.22, 32.29], [-9.23, 4.2, 32.38], [-8.44, 0.3, 31.26], [-0.38, 0.29, 30.19], [-7.83, 1.66, 30.18], [-0.6, 3.0, 29.67], [-7.74, 4.42, 29.97], [-1.24, 1.49, 28.84], [-9.54, 1.51, 27.67], [-6.2, 5.12, 27.36], [-5.65, 1.74, 50.95], [-3.37, 0.46, 50.69], [-4.46, 1.48, 49.59], [-5.8, 2.42, 48.38], [-3.6, 3.1, 49.82], [-5.63, 5.17, 49.12], [-3.2, 1.09, 48.09], [-6.15, 4.16, 47.53], [-1.92, 0.31, 46.07], [-4.46, 4.32, 46.8], [-4.4, 1.59, 46.06], [-1.87, 3.03, 46.46], [-5.94, 1.59, 45.06], [-2.8, 4.28, 44.01], [-5.31, 2.91, 43.94], [-2.88, 1.56, 43.92], [-5.23, 0.24, 43.84], [-3.51, 0.25, 42.79], [-4.35, 4.19, 41.69], [-2.01, 0.1, 41.71], [-2.02, 2.79, 41.56], [-4.36, 1.49, 41.58], [-3.51, 2.93, 40.47], [-5.23, 2.94, 39.42], [-2.87, 4.25, 39.35], [-5.32, 0.21, 39.34], [-2.8, 1.59, 39.25], [-5.94, 4.28, 38.21], [-1.91, 0.15, 37.1], [-4.45, 4.14, 37.12], [-4.45, 1.45, 36.97], [-1.92, 2.84, 36.99], [-5.94, 1.59, 35.89], [-2.8, 4.28, 34.84], [-5.31, 2.91, 34.77], [-2.88, 1.56, 34.75], [-5.23, 0.24, 34.67], [-3.51, 0.23, 33.64], [-4.33, 4.14, 32.54], [-2.0, 0.15, 32.58], [-1.93, 2.81, 32.23], [-4.37, 1.46, 32.43], [-3.52, 2.88, 31.3], [-5.41, 2.85, 30.5], [-2.84, 4.23, 30.24], [-5.12, 0.09, 30.09], [-2.86, 1.52, 30.05], [-5.95, 4.08, 29.13], [-4.41, 3.56, 28.23], [-1.2, 4.75, 27.57]], "relaxed_positions_A": [[-3.89, 3.95, 6.65], [-2.12, 0.76, 6.89], [-1.04, 1.58, 7.66], [-3.41, 5.16, 7.44], [-9.34, 1.03, 7.75], [-1.32, 2.8, 8.6], [-2.9, 4.86, 9.0], [-2.24, 3.59, 9.7], [-3.25, 2.47, 10.27], [-1.3, 4.16, 10.89], [-0.34, 1.18, 11.41], [-3.75, 1.8, 11.65], [-1.31, 0.0, 11.95], [-2.78, 0.6, 12.18], [-3.77, 2.98, 12.75], [-0.76, 4.78, 13.35], [-4.7, 3.59, 13.91], [-0.76, 2.4, 14.48], [-3.77, 4.19, 15.08], [-2.78, 1.19, 15.65], [-1.31, 1.79, 15.88], [-3.74, 0.0, 16.18], [-0.35, 0.6, 16.4], [-1.33, 2.98, 16.97], [-3.2, 4.78, 17.57], [-2.26, 3.59, 18.14], [-3.2, 2.4, 18.7], [-1.33, 4.19, 19.3], [-0.35, 1.19, 19.87], [-3.74, 1.79, 20.1], [-1.31, 0.0, 20.4], [-2.78, 0.6, 20.62], [-3.77, 2.98, 21.19], [-0.78, 4.77, 21.79], [-4.66, 3.62, 22.38], [-0.69, 2.42, 22.97], [-3.7, 4.32, 23.47], [-2.65, 1.24, 24.33], [-1.17, 1.86, 24.42], [-3.62, 5.37, 24.7], [-0.23, 0.64, 24.89], [-1.07, 3.14, 25.42], [-3.17, 4.55, 26.01], [-1.97, 3.68, 26.66], [-2.36, 2.38, 27.55], [-8.76, 3.95, 6.65], [-7.0, 0.76, 6.89], [-5.91, 1.58, 7.66], [-8.28, 5.16, 7.44], [-4.47, 1.03, 7.75], [-6.19, 2.8, 8.6], [-7.78, 4.86, 9.0], [-7.11, 3.59, 9.7], [-8.12, 2.47, 10.27], [-6.18, 4.16, 10.89], [-5.22, 1.18, 11.41], [-8.62, 1.8, 11.65], [-6.18, 0.0, 11.95], [-7.66, 0.6, 12.18], [-8.64, 2.98, 12.75], [-5.64, 4.78, 13.35], [-9.57, 3.59, 13.91], [-5.64, 2.4, 14.48], [-8.64, 4.19, 15.08], [-7.66, 1.19, 15.65], [-6.18, 1.79, 15.88], [-8.62, 0.0, 16.18], [-5.22, 0.6, 16.4], [-6.2, 2.98, 16.97], [-8.07, 4.78, 17.57], [-7.14, 3.59, 18.14], [-8.07, 2.4, 18.7], [-6.2, 4.19, 19.3], [-5.22, 1.19, 19.87], [-8.62, 1.79, 20.1], [-6.18, 0.0, 20.4], [-7.66, 0.6, 20.62], [-8.64, 2.98, 21.19], [-5.65, 4.76, 21.79], [-9.55, 3.62, 22.36], [-5.54, 2.41, 23.02], [-8.56, 4.3, 23.44], [-7.51, 1.17, 24.34], [-6.04, 1.83, 24.44], [-8.55, 5.35, 24.66], [-5.07, 0.65, 24.97], [-6.04, 3.11, 25.45], [-8.19, 4.5, 25.99], [-6.92, 3.77, 26.63], [-6.97, 2.85, 27.94], [-0.78, 4.43, 50.92], [-8.25, 3.15, 50.66], [-9.34, 4.16, 49.56], [-0.93, 5.11, 48.34], [-8.47, 0.4, 49.79], [-0.75, 2.48, 49.09], [-8.07, 3.78, 48.05], [-1.28, 1.46, 47.49], [-6.8, 3.0, 46.04], [-9.34, 1.62, 46.76], [-9.28, 4.28, 46.03], [-6.74, 0.34, 46.43], [-1.07, 4.28, 45.02], [-7.67, 1.59, 43.97], [-0.44, 0.21, 43.9], [-7.76, 4.25, 43.89], [-0.36, 2.93, 43.81], [-8.38, 2.93, 42.76], [-9.23, 1.49, 41.65], [-6.89, 2.79, 41.68], [-6.89, 0.1, 41.52], [-9.24, 4.18, 41.54], [-8.38, 0.24, 40.44], [-0.36, 0.24, 39.39], [-7.75, 1.56, 39.32], [-0.45, 2.9, 39.3], [-7.67, 4.28, 39.22], [-1.07, 1.59, 38.17], [-6.79, 2.84, 37.07], [-9.33, 1.44, 37.09], [-9.33, 4.13, 36.94], [-6.8, 0.14, 36.96], [-1.07, 4.28, 35.85], [-7.67, 1.59, 34.8], [-0.44, 0.21, 34.73], [-7.76, 4.25, 34.72], [-0.36, 2.93, 34.64], [-8.4, 2.94, 33.6], [-9.27, 1.52, 32.48], [-6.9, 2.89, 32.54], [-6.91, 0.21, 32.3], [-9.24, 4.19, 32.36], [-8.43, 0.29, 31.25], [-0.36, 0.29, 30.16], [-7.81, 1.65, 30.17], [-0.6, 2.99, 29.68], [-7.74, 4.4, 29.97], [-1.24, 1.5, 28.84], [-9.53, 1.52, 27.68], [-6.21, 5.11, 27.37], [-5.66, 1.74, 50.92], [-3.38, 0.45, 50.66], [-4.46, 1.47, 49.56], [-5.8, 2.42, 48.34], [-3.6, 3.09, 49.79], [-5.63, 5.17, 49.09], [-3.2, 1.09, 48.05], [-6.16, 4.15, 47.49], [-1.92, 0.31, 46.04], [-4.46, 4.31, 46.76], [-4.4, 1.59, 46.03], [-1.87, 3.03, 46.43], [-5.95, 1.59, 45.02], [-2.8, 4.28, 43.97], [-5.31, 2.9, 43.9], [-2.88, 1.55, 43.89], [-5.24, 0.24, 43.81], [-3.51, 0.24, 42.76], [-4.35, 4.18, 41.65], [-2.02, 0.1, 41.68], [-2.02, 2.79, 41.52], [-4.36, 1.49, 41.54], [-3.51, 2.93, 40.44], [-5.24, 2.93, 39.39], [-2.88, 4.25, 39.32], [-5.32, 0.21, 39.3], [-2.8, 1.59, 39.22], [-5.95, 4.28, 38.17], [-1.92, 0.15, 37.07], [-4.45, 4.13, 37.09], [-4.46, 1.44, 36.94], [-1.93, 2.84, 36.96], [-5.95, 1.59, 35.85], [-2.8, 4.28, 34.8], [-5.31, 2.9, 34.73], [-2.88, 1.55, 34.72], [-5.24, 0.24, 34.64], [-3.52, 0.22, 33.61], [-4.32, 4.13, 32.53], [-2.01, 0.14, 32.55], [-1.94, 2.8, 32.23], [-4.37, 1.47, 32.41], [-3.53, 2.87, 31.28], [-5.4, 2.85, 30.47], [-2.83, 4.22, 30.22], [-5.12, 0.08, 30.12], [-2.86, 1.5, 30.05], [-5.93, 4.09, 29.12], [-4.39, 3.57, 28.23], [-1.2, 4.75, 27.58]], "largest_force_eV_per_A": 0.066}, "notes_on_the_results": {"warnings": ["The slab of SiO₂ carries a field, by which its levels are put 0.42 eV higher at the interface than in its middle. The values are less sure for that.", "Alone, the slab of PdF₄ has states deep in its gap, as a face that isn't fully reconstructed does. Its bare levels, the dipole and the work may therefore be far from a real surface's, and so may the line-up where the crystals hardly bond.", "The joined cell has rearranged, moving an atom of O in SiO₂ by 1.4 Å and an atom of F in PdF₄ by 2.1 Å, and another search could end elsewhere.", "Alone, the slab of PdF₄ has rearranged, moving an atom of F by 2.1 Å. Its bare levels are that slab's, and the work is measured against it.", "The calculated cell of PdF₄ differs in shape from its measured one by over 5%, so the fit and the strains may not be the real crystal's.", "The comparison with measurements ranked the pairs of endings by their works of separation less the learned potential's costs of cutting their faces, and wasn't repeated with this ranking."], "why_null": "Values of bare_ionisation_energy_eV, bare_electron_affinity_eV, work_of_separation_J_per_m2, interface_dipole_eV and other_endings that aren't known to be sound are left out."}, "run_times": ["structure search with the learned potential PET-MAD and D3 (190 atoms): 703 s on 16 vCPUs (AMD EPYC).", "r²SCAN+rVV10 potentials and edges of a bulk crystal in our DFT code, 2 runs (9 to 10 atoms): 8 to 9 s each on 16 vCPUs (AMD EPYC).", "HSE06 band edges of a bulk crystal in our DFT code, 2 runs (9 to 10 atoms): 16 to 19 s each on 16 vCPUs (AMD EPYC, Intel Xeon).", "r²SCAN+rVV10 relaxation of a slab in our DFT code, 5 runs (90 to 190 atoms): 108 to 1,055 s each on 16 vCPUs (AMD EPYC, Intel Xeon).", "r²SCAN+rVV10 single point of a slab in our DFT code, 5 runs (90 to 190 atoms): 23 to 425 s each on 16 vCPUs (AMD EPYC).", "r²SCAN+rVV10 single points of two or three slabs that differ in their far faces, for the ranking, in our DFT code (45 to 54 atoms): 67 s on 16 vCPUs (Intel Xeon).", "HSE06 band edges of SiO₂, at listed points and over the zone, in our DFT code (9 atoms): 8 s on 16 vCPUs (AMD EPYC).", "HSE06 band edges of PdF₄, at listed points and over the zone, in our DFT code (10 atoms): 19 s on 16 vCPUs (Intel Xeon)."]}